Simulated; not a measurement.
{"film": "Mo3Si", "face": "Mo₃Si(110)", "precursor": "MoI4", "co_reactants": ["SiH3CH3"], "about": "A calculated cycle of thermal atomic layer deposition (ALD), in growth on one face of the film itself, so it says nothing of nucleation on another material. Its values are calculated, and use a measurement only where they say so. The precursor and the process may never have been tried, and volatility wasn't calculated. * marks an adsorbed species, (g) a gas and (s) a solid. Formulas show which atoms are joined, and no multiple bonds.", "caveat": "In rev-vdW-DF2's tests of this slab with Cl, CO and an adatom, a finer k-mesh than the energies' moved an energy of adsorption by up to 0.008 eV (0.5%), a wider cell (where the site was the same) by 0.005 eV (0.3%), and more held layers by 0.05 eV (3.1%), where the percentages are of those energies' mean size.", "series": ["Thermal ALD on Mo₃Si(110) with SiH3CH3, in which the metal's precursor changes", "Thermal ALD on Mo₃Si(110) from MoI4, in which the co-reactant changes", "Thermal ALD from MoI4 and SiH3CH3, in which the film or its face changes"], "conditions": "MoI4 at 10 Pa for 2 s, then SiH3CH3 at 100 Pa for 10 s, each followed by 5 s in vacuum.", "method": {"slab": "The slab was cut from the crystal at rev-vdW-DF2's lattice (a = 4.891 Å), and is 6.7 Å thick, with its lowest 44% of atoms held and Si outermost. In rev-vdW-DF2 it had the lowest surface energy of 15 endings of 5 low-index faces that aren't polar, each in its smallest cell, at chemical potentials midway between those of the film's equilibria with its two neighbouring solids.", "dft": "Plane-wave PAW DFT in our DFT code. Each adsorbed fragment and each step was calculated alone on a slab about 11 to 14 Å wide. Learned potentials proposed poses and paths, and rev-vdW-DF2 gave the structures and the adsorbates' harmonic vibrations. r²SCAN+rVV10, optB88-vdW and RPBE are single points on those. optB88-vdW is close kin to rev-vdW-DF2, so their agreement shows little. RPBE has no dispersion, and can leave a molecule unbound on those structures, which acts as a false barrier to its landing, so its kinetics means little for bulky precursors.", "network": "The steps were listed by rule: the loss of each ligand, the scissions of small fragments, chosen transfers of H and of ligands, and the ways to volatile products. A step outside that list may be faster. A metal complex or silane that any of our cycles doses is taken only in the pose in which it lands, even where a step makes it on the face. Some have a form that is lower by 0.2 to about 2 eV, so such a step can be far too slow. No step here joins C* to C2*, which can matter. ", "rates": "Harmonic transition-state theory, on the adsorbates' own modes less a saddle's lowest, with those under 50 cm⁻¹ raised to that, and ideal gases with their full entropy. There's no tunnelling, and equivalent paths count once. Diffusion and a molecule's landing in its adsorbed state are assumed to have no barrier. An atom joins or leaves a solid, with no barrier, as a bare adatom. On a flat face a lone one usually lies well above the solid, so the last ligand may leave more easily at a real step or island. A metal atom can also do so with one of the face's O, as at a kink, and in a further run with one halogen. Either can give etching, which may or may not be real. Where DFT's layers of a compound film's own elements, or of Al or Zn, gather into islands, atoms also pass straight between those and the solids, which can speed etching as well as growth, though a step's values are a lone adatom's. Other atoms first have to leave theirs.", "simulation": "Our own mean-field rate equations, with 15 sites a nm² and nothing fitted to measurements, ran from the clean face for up to 100 cycles. Residues can go on building up for thousands, so even a growth that isn't marked as still changing may later fall, or stop. By-products never return, one with a metal, Si or B but no C or H leaves no faster than its vapour pressure in that functional allows (where it isn't also a reactant, and the calculated solids and 100 Pa of O2 can make it up; RPBE's is often many powers of ten above the others', and can give false etching), and the face keeps its structure. In a cycle, residues stay on top and block the face, and a solid that their chemical potentials favour is only noted. The precursor was also run by itself, on the steps that all its cycles on this face share, and once more with its metal's carbides, nitrides, oxides and phosphides free to grow and one atomic layer of the film within reach. Any carbon of its own can also become graphite, with no barrier, in a third such run, and in no other. In those three its own O, and its N except on a nitride, are crowded as its other fragments are. No other solid has a surface of its own, so the model can miss the growth of an oxide that ends a real window. The cycles ended sooner only where they repeated exactly, or were very slow to integrate. Any others are marked as still changing if their deposit varied by over 5% plus 0.005 atoms a nm² in the last 30, unless they swing. A swing's mean can depend on the time steps. The metal and each calculated compound of the film's two elements can grow, with no barrier to nucleation or to mixing, though a bare metal atom reaches a compound only through its pure solid, and one atomic layer of the earlier film can react in each cycle, or in the whole of a reactant's run by itself. Many windows rest on that depth. Si or B that nothing takes up stays adsorbed, so its dose limits itself by assumption. Bare foreign adatoms that are under 1e-20 a site name no solid, unless the face also holds islands of them, or bare carbon chains.", "crowding": "A fragment's binding weakens as in DFT's layers of it, or of one with the same two or more atoms other than H, and steeply beyond the densest, which a small cell can make too sharp for a large ligand. Any other, and NH3, is raised by the layer's spreading pressure times its van der Waals footprint, and if it's volatile by at most its binding. Any attraction in DFT's layers is left out, unless single atoms gather into islands. A gas with a calculated vapour pressure counts as volatile above 1e-4 Pa, a sharp switch that can itself start or stop the growth. Only this cycle's own layers lend their curves, so another cycle on this face may crowd the same fragment differently. A molecule that may lie on top of the layer takes almost no room, so one that evaporates slowly can pile up past a layer. A metal complex's saddle is raised as its reactants are, and any other by the mean of its two sides. There are no hydrogen bonds between unlike species, so NH3 and H2O are hindered too much. In 5678 of our rev-vdW-DF2 calculations of a fragment or a saddle in a layer of another, made after this rule was chosen, the mean rise was 0.52 eV, and 0.80 eV by this rule, whose mean error was 0.50 eV (77% of the rises' mean size). 40% of those layers were of O, CO, Cl or F, and 75% on pure metals. A full layer can jam, since a step's products need their whole size in it, which can give a false lack of growth. Growth can be very sensitive to those sizes: making one residue 7% smaller cut one cycle's a hundredfold, and giving fragments that differ only in H their own sizes, in place of one, moved some onsets by over 200 K, in several functionals alike. The model also assumes that H crowds only H, that bare metal atoms crowd only each other, that a co-reactant's own O, N, halogen, Si, B, Al or Zn species crowd only each other (but for O beside a halide or oxide precursor), and that all the rest crowd each other. In DFT's layers those groups do crowd each other. The assumption stands in for a real layer's defects and for reactions on top of it, so the groups' amounts can add up to more than a real face holds. One further run has a single group."}, "checks_against_measurements": ["This model missed our pass mark against published processes (70% of each outcome right, and temperatures within 50 K, better than guessing their median and 75% in order). So did an earlier version, whose cases guided its changes. It ran at its own doses, on flat faces, and is fitted to no case, but wasn't built blind to any. Growth counted, self-limited or not, at any temperature that the paper tried, unless one foreign solid stayed favoured. The figures are rev-vdW-DF2's. Its new cases are too few for a pass. Of 6 processes that grew the metal, it grew it in 3, but all of those are just old cases with one more dose. In 6 that grew an oxide or a nitride, it grew no metal, but nothing else either. For 7 precursors, its temperatures of decomposition were a mean 219 K from the published ones (42% of the absolute temperature; +162 K with its sign), or 120 K (23%; +40 K) if their carbon can become graphite, against 85 K for guessing their median. Many of the published ones are only upper bounds, and one is disputed. On the old cases, which are no test of the changes, it grew the metal in 19 of the 24 that did (RPBE in 4, and rev-vdW-DF2 in 2 if every adsorbate crowds every other), and wrongly in 3 of the 11 that didn't. It was off by 78 K (16%; +58 K) in 18 lowest reported temperatures of growth, against 47 K for guessing, and by 267 K (50%; +255 K) in 8 of decomposition, or 126 K (24%; +37 K) with graphite, against 86 K. Temperatures outside 50 to 650 °C count as those ends, and without graphite 9 of the 15 precursors didn't decompose below 650 °C. Most of the processes that grew the metal burn the ligands of Ru, Rh or Ir, and none confirms the model's growth from a chloride, or of a silicide or an aluminide.", "Against the tabulated enthalpies of 26 whole reactions of 12 precursors (halides, carbonyls and RuO₄), for each molecule of precursor, the mean absolute error was 1.57 eV (47% of the mean size) in rev-vdW-DF2, 1.59 (47%) in r²SCAN+rVV10, 1.94 (57%) in optB88-vdW and 1.76 (52%) in RPBE. Every one was too far uphill in every method, so the methods' spread doesn't show this error. VASP repeated three of them in all but RPBE, and was a further 0.05 to 0.36 eV uphill (2% to 13% of the error). In rev-vdW-DF2, 93 differences between them of over 0.3 eV (5.1 on average) were 15% off, and 95% had the right sign. So rev-vdW-DF2 missed our pass mark (0.5 eV and 15%). For 3 that burn two precursors' ligands, the mean absolute error was 5.53 eV (8.9% of the mean size) in rev-vdW-DF2, 4.46 (7.1%) in r²SCAN+rVV10, 5.67 (9.1%) in optB88-vdW and 4.88 (7.8%) in RPBE. So rev-vdW-DF2 missed our pass mark (the same).", "Against 15 barriers of small molecules on Ru, Rh, Ir and NiAl, derived from measurements (three are those of functionals that match molecular beams, one of them RPBE), the mean absolute error was 0.41 eV (46% of the mean size) in rev-vdW-DF2, 0.50 (55%) in r²SCAN+rVV10, 0.35 (39%) in optB88-vdW and 0.16 (18%) in RPBE. On average rev-vdW-DF2 put the 7 from the gas 0.56 eV (77%) too low, the 5 splittings on the surface 0.29 eV (31%) too low and the 3 recombinations 0.28 eV (22%) too high. In rev-vdW-DF2, 29 differences between them of over 0.2 eV (0.87 on average) were 58% off, and 86% had the right sign. So rev-vdW-DF2 missed our pass mark (0.2 eV and 25%, with differences under 50% off and 85% right in sign). RPBE met it. Trends between faces are barely tested. No measured case had a halogen, a precursor or a large ligand, or was on Mo or a silicide.", "Against 9 binding energies of H, O and small molecules on Ru, Rh and Ir, derived from measurements, the mean absolute error was 0.33 eV (29% of the mean size) in rev-vdW-DF2, 0.49 (43%) in r²SCAN+rVV10, 0.33 (29%) in optB88-vdW and 0.29 (25%) in RPBE. In rev-vdW-DF2, all of them were too strong. RPBE's error is mostly that of NH₃ and two alkanes, which it binds too weakly or not at all. In rev-vdW-DF2, 7 differences between them of over 0.2 eV (0.61 on average) were 25% off, and 100% had the right sign. So rev-vdW-DF2 missed our pass mark (0.2 eV and 25%, with differences under 50% off and 85% right in sign). Trends between faces are barely tested. No measured case had a halogen, a precursor or a large ligand, or was on Mo or a compound."], "this_network": {"fragments": 48, "steps": {"with a saddle": 65, "with no saddle on their lowest proposed path": 2, "with an estimated top": 6, "dropped, since a fragment of theirs falls apart by itself": 1}, "layers": 11}, "how_steps_are_given": "Each functional's list is the reaction energy and the barrier (electronic, in eV), and log10 of the rate constant per second at 200, 300 and 400 °C. All are for the bare face, and count from reactants that lie apart, so crowding changes them. A rate is the constant times each reactant's coverage, and a landing's is for one site at its dose's pressure. The bonds and the prefactor are rev-vdW-DF2's, and the prefactor goes with the electronic barrier at 300 °C. The lists of fastest steps rank only scissions, chosen transfers and desorption, and not additions or most other reverse steps, which may be faster.", "cycle": {"simulation": "rev-vdW-DF2's at 150 °C", "outcome": "self-limited growth, off the film's composition, with solid C favoured", "its last cycle's balance for each Mo atom, to two figures, without traces but with side reactions, which an endless supply of gas can make huge": "MoI4(g) + 1.5 SiH3CH3(g) → 0.14 Mo3Si(s) + 0.57 Mo(s) + 1.3 SiI3CH3(g) + 0.072 C2H2(g) + 2.4 H2(g)", "route": "One closed route along that cycle's net flows, for one unit of Mo. Others run beside it, so its net reaction needn't be the balance.", "net": {"reaction": "MoI4(g) + 4/3 SiH3CH3(g) → Mo(s) + 4/3 SiI3CH3(g) + 2 H2(g)", "electronic energy, and free energy at 200, 300 and 400 °C with each gas at 1 bar, in eV": {"rev-vdW-DF2": [-1.99, -2.36, -2.43, -2.5], "r²SCAN+rVV10": [-1.7, -2.07, -2.14, -2.21], "optB88-vdW": [-1.73, -2.1, -2.17, -2.24], "RPBE": [-1.42, -1.79, -1.85, -1.92]}, "agreement": "The functionals agree on the sign at 300 °C, where they differ by up to 0.58 eV, or 27% of its mean size.", "by_other_methods": {"about": "Enthalpy at 298 K, partly from measurement. The gases and the solid's free atoms are in each method, in Gaussians, with rev-vdW-DF2's vibrations. The atoms condense by their elements' measured enthalpies of sublimation (CRC Handbook, 2000), and a compound forms from its elements in rev-vdW-DF2. It has no spin–orbit coupling, whose lowering of a heavy atom would put deposition further downhill. No rate or simulation uses it. Against the tabulated enthalpies of 12 reductions of gaseous halides and oxides by H₂, the mean absolute error was 0.46 eV (20% of the mean size) in ωB97M-V, 0.55 (23%) in ωB97M(2) and 0.35 (15%) in CCSD(T). So ωB97M-V missed our pass mark (0.5 eV and 15%). On the 26 reactions by which the slabs' methods were checked, the mean absolute error was 0.72 eV (21% of the mean size) in ωB97M-V, 0.85 (25%) in ωB97M(2) and 0.32 (9.4%) in CCSD(T). On the 3 that burn ligands, the mean absolute error was 1.68 eV (2.7% of the mean size) in ωB97M-V, 1.68 (2.7%) in ωB97M(2) and 0.32 (2.1%) in CCSD(T) (on the 1 that gave a value). No scored case had Rh or Ir.", "enthalpy_at_25_°C_eV": {"CCSD(T)": -2.82, "ωB97M-V": -3.17, "ωB97M(2)": -2.53}}}, "doses": [{"dose": "MoI4", "sum": "MoI4(g) + 4/3 SiCH3* → Mo(s) + 4/3 SiI3CH3(g)", "steps": [{"step": "MoI4(g) → MoI4*", "rev-vdW-DF2": [-4.06, 0.0, 3.5, 3.5, 3.4], "r²SCAN+rVV10": [-3.8, 0.0, 3.5, 3.5, 3.4], "optB88-vdW": [-3.94, 0.0, 3.5, 3.5, 3.4], "RPBE": [-2.04, 0.0, 3.5, 3.5, 3.4]}, {"step": "MoI4* → MoI3* + I*, with no saddle by assumption", "note": "Many starts of MoI4* fell apart as they relaxed on the learned potential PET-MAD, so the simulation lets it split and rejoin with no saddle, beside any path that has one. DFT didn't test that.", "reaction_energy_eV": {"rev-vdW-DF2": -0.88, "r²SCAN+rVV10": -0.88, "optB88-vdW": -0.81, "RPBE": -0.79}}, {"step": "MoI3* → MoI2* + I*", "rev-vdW-DF2": [0.12, 0.26, 9.5, 9.9, 10.3], "r²SCAN+rVV10": [0.13, 0.29, 9.2, 9.7, 10.1], "optB88-vdW": [0.12, 0.23, 9.8, 10.2, 10.5], "RPBE": [-0.01, 0.2, 10.1, 10.4, 10.7], "bonds_at_the_saddle": "Mo–I 4.18 Å", "log10_prefactor": 12.2}, {"step": "MoI2* → MoI* + I*", "rev-vdW-DF2": [0.47, 0.5, 7.4, 8.3, 9.0], "r²SCAN+rVV10": [0.5, 0.54, 6.9, 7.9, 8.6], "optB88-vdW": [0.45, 0.47, 7.7, 8.6, 9.2], "RPBE": [0.22, 0.33, 9.2, 9.8, 10.2], "bonds_at_the_saddle": "Mo–I 3.88 Å", "log10_prefactor": 12.7}, {"step": "MoI* → Mo* + I*", "rev-vdW-DF2": [0.73, 0.9, 2.8, 4.5, 5.7], "r²SCAN+rVV10": [0.82, 0.95, 2.3, 4.0, 5.3], "optB88-vdW": [0.76, 0.91, 2.7, 4.4, 5.6], "RPBE": [0.89, 0.99, 1.9, 3.7, 5.0], "bonds_at_the_saddle": "Mo–I 3.90 Å", "log10_prefactor": 12.4}, {"step": "SiCH3* + I* → SiICH3*", "times": "4/3", "rev-vdW-DF2": [0.16, 0.23, 9.9, 10.4, 10.6], "r²SCAN+rVV10": [0.22, 0.31, 9.0, 9.6, 10.0], "optB88-vdW": [0.12, 0.2, 10.2, 10.6, 10.9], "RPBE": [0.21, 0.29, 9.3, 9.8, 10.2], "bonds_at_the_saddle": "Si–I 2.96 Å", "log10_prefactor": 12.3}, {"step": "SiICH3* + I* → SiI2CH3*", "times": "4/3", "rev-vdW-DF2": [-0.01, 0.17, 10.9, 11.2, 11.4], "r²SCAN+rVV10": [0.02, 0.22, 10.3, 10.7, 11.0], "optB88-vdW": [-0.03, 0.15, 11.1, 11.4, 11.6], "RPBE": [0.05, 0.25, 10.1, 10.5, 10.9], "bonds_at_the_saddle": "Si–I 3.33 Å", "log10_prefactor": 12.7}, {"step": "SiI2CH3* + I* → SiI3CH3*", "times": "4/3", "rev-vdW-DF2": [0.56, 0.77, 3.8, 5.3, 6.3], "r²SCAN+rVV10": [0.55, 0.69, 4.7, 6.0, 6.9], "optB88-vdW": [0.54, 0.71, 4.5, 5.8, 6.8], "RPBE": [0.7, 0.73, 4.2, 5.6, 6.6], "bonds_at_the_saddle": "Si–I 4.41 Å", "log10_prefactor": 12.0}, {"step": "SiI3CH3* → SiI3CH3(g)", "times": "4/3", "rev-vdW-DF2": [2.17, 2.17, -4.9, -1.1, 1.6], "r²SCAN+rVV10": [2.09, 2.09, -4.1, -0.4, 2.2], "optB88-vdW": [2.18, 2.18, -5.0, -1.2, 1.5], "RPBE": [0.51, 0.51, 12.7, 13.1, 13.1], "log10_prefactor": 18.0}, {"step": "Mo* → Mo(s)", "reaction_energy_eV": {"rev-vdW-DF2": -1.19, "r²SCAN+rVV10": -1.27, "optB88-vdW": -1.19, "RPBE": -1.09}}]}, {"dose": "SiH3CH3", "sum": "4/3 SiH3CH3(g) → 4/3 SiCH3* + 2 H2(g)", "steps": [{"step": "SiH3CH3(g) → SiH3CH3*", "times": "4/3", "rev-vdW-DF2": [-1.43, 0.0, 5.1, 5.0, 5.0], "r²SCAN+rVV10": [-1.54, 0.0, 5.1, 5.0, 5.0], "optB88-vdW": [-1.3, 0.0, 5.1, 5.0, 5.0], "RPBE": [-0.75, 0.0, 5.1, 5.0, 5.0]}, {"step": "SiH3CH3* → SiH2CH3* + H*", "times": "4/3", "rev-vdW-DF2": [0.02, 0.31, 10.1, 10.6, 10.9], "r²SCAN+rVV10": [-0.05, 0.26, 10.6, 11.0, 11.3], "optB88-vdW": [0.14, 0.38, 9.3, 10.0, 10.4], "RPBE": [0.09, 0.31, 10.0, 10.5, 10.9], "bonds_at_the_saddle": "Si–H 1.82 Å", "log10_prefactor": 13.3}, {"step": "SiH2CH3* → SiHCH3* + H*", "times": "4/3", "rev-vdW-DF2": [0.12, 0.12, 11.7, 12.0, 12.2], "r²SCAN+rVV10": [0.15, 0.15, 11.3, 11.7, 11.9], "optB88-vdW": [0.13, 0.13, 11.5, 11.8, 12.0], "RPBE": [0.15, 0.15, 11.3, 11.6, 11.9], "bonds_at_the_saddle": "Si–H 2.34 Å", "log10_prefactor": 13.0}, {"step": "SiHCH3* → SiCH3* + H*", "times": "4/3", "rev-vdW-DF2": [0.25, 0.25, 10.7, 11.3, 11.6], "r²SCAN+rVV10": [0.23, 0.23, 11.0, 11.5, 11.8], "optB88-vdW": [0.31, 0.31, 10.1, 10.8, 11.2], "RPBE": [0.3, 0.3, 10.2, 10.8, 11.3], "bonds_at_the_saddle": "Si–H 2.45 Å", "log10_prefactor": 13.5}, {"step": "2 H* → H2*", "times": "2", "rev-vdW-DF2": [-0.2, 0.04, 13.0, 13.1, 13.1], "r²SCAN+rVV10": [-0.16, 0.1, 13.0, 13.1, 13.1], "optB88-vdW": [-0.27, 0.0, 13.0, 13.1, 13.1], "RPBE": [-0.3, 0.0, 13.0, 13.1, 13.1], "bonds_at_the_saddle": "H–H 1.39 Å", "log10_prefactor": 13.4}, {"step": "H2* → H2(g)", "times": "2", "rev-vdW-DF2": [0.38, 0.38, 11.6, 12.2, 12.5], "r²SCAN+rVV10": [0.45, 0.45, 10.9, 11.5, 12.0], "optB88-vdW": [0.32, 0.32, 12.2, 12.6, 12.9], "RPBE": [0.16, 0.16, 13.0, 13.1, 13.1], "log10_prefactor": 15.5}]}]}, "competing_reactions": {"fastest_steps_of_each_reactant_and_ligand": {"MoI4*": [{"step": "MoI4* → MoI3* + I*, with no saddle by assumption", "values": "as above"}, {"step": "MoI4* → MoI3* + I*", "rev-vdW-DF2": [-0.88, 0.27, 9.9, 10.4, 10.8], "r²SCAN+rVV10": [-0.88, 0.3, 9.7, 10.2, 10.6], "optB88-vdW": [-0.81, 0.27, 10.0, 10.5, 10.9], "RPBE": [-0.79, 0.33, 9.3, 9.9, 10.3], "bonds_at_the_saddle": "Mo–I 3.29 Å", "log10_prefactor": 12.9}, {"step": "MoI4* + Si* → MoI3* + SiI*", "note": "Its top isn't a converged saddle, but is held where a learned potential's was.", "rev-vdW-DF2": [-0.47, 0.46, 7.8, 8.7, 9.3], "r²SCAN+rVV10": [-0.52, 0.5, 7.4, 8.3, 9.0], "optB88-vdW": [-0.47, 0.44, 8.1, 8.9, 9.5], "RPBE": [-0.67, 0.46, 7.9, 8.7, 9.3], "log10_prefactor": 12.8}, {"step": "MoI4* → MoI4(g)", "rev-vdW-DF2": [4.06, 4.06, -23.5, -16.2, -11.1], "r²SCAN+rVV10": [3.8, 3.8, -20.8, -14.0, -9.2], "optB88-vdW": [3.94, 3.94, -22.3, -15.2, -10.2], "RPBE": [2.04, 2.04, -2.1, 1.5, 4.0], "log10_prefactor": 19.5}], "SiH3CH3*": [{"step": "SiH3CH3* → SiH2CH3* + H*", "values": "as above"}, {"step": "SiH3CH3* → SiH3* + CH3*", "rev-vdW-DF2": [0.18, 0.89, 3.2, 4.8, 5.9], "r²SCAN+rVV10": [0.16, 0.88, 3.3, 4.9, 6.0], "optB88-vdW": [0.22, 0.96, 2.4, 4.2, 5.4], "RPBE": [0.23, 0.99, 2.2, 3.9, 5.2], "bonds_at_the_saddle": "C–Si 2.26 Å", "log10_prefactor": 12.6}, {"step": "SiH3CH3* → SiH3CH3(g)", "rev-vdW-DF2": [1.43, 1.43, 2.0, 4.6, 6.3], "r²SCAN+rVV10": [1.54, 1.54, 0.7, 3.5, 5.4], "optB88-vdW": [1.3, 1.3, 3.4, 5.7, 7.3], "RPBE": [0.75, 0.75, 9.2, 10.5, 11.4], "log10_prefactor": 17.1}]}, "the_precursor_alone": {"about": "One dose and purge of the precursor on the clean face at 400 °C, in rev-vdW-DF2's simulation.", "gases_given_off_less_taken_up_per_nm2": {"I2(g)": 13000, "MoI4(g)": -6600, "I(g)": 5.2, "SiI4(g)": 2.6, "MoI3(g)": 0.012}, "left_on_each_nm2": {"I*": 5.8}, "one_of_its_routes": "MoI4(g) → Mo(s) + 2 I2(g)", "steps": [{"step": "MoI4(g) → MoI4*", "values": "as above"}, {"step": "MoI4* → MoI3* + I*, with no saddle by assumption", "values": "as above"}, {"step": "MoI3* → MoI2* + I*", "values": "as above"}, {"step": "MoI2* → MoI* + I*", "values": "as above"}, {"step": "MoI* → Mo* + I*", "values": "as above"}, {"step": "2 I* → I2(g)", "times": "2", "note": "No minimum was found for I2*, whose pieces stand for it.", "rev-vdW-DF2": [2.89, 2.89, -14.8, -9.5, -5.9], "r²SCAN+rVV10": [3.02, 3.02, -16.2, -10.7, -6.9], "optB88-vdW": [2.9, 2.9, -14.9, -9.6, -6.0], "RPBE": [2.05, 2.05, -5.8, -2.2, 0.4], "log10_prefactor": 15.8}, {"step": "Mo* → Mo(s)", "values": "as above"}]}, "by_thermodynamics": {"about": "Each reactant's most favourable overall reaction by itself or with the film, whatever its rate, among the calculated solids and this network's gases, by rev-vdW-DF2's free energy at 300 °C.", "MoI4": {"reaction": "3/4 Mo3Si(s) + MoI4(g) → 1/4 Mo5Si3(s) + 2 MoI2(s)", "electronic energy, and free energy at 200, 300 and 400 °C with each gas at 1 bar, in eV": {"rev-vdW-DF2": [-2.58, -1.39, -1.16, -0.93], "r²SCAN+rVV10": [-2.49, -1.3, -1.07, -0.84], "optB88-vdW": [-2.72, -1.53, -1.3, -1.07], "RPBE": [-0.89, 0.3, 0.53, 0.76]}, "agreement": "The functionals disagree on the sign at 300 °C, where they differ by up to 1.83 eV, or 180% of its mean size."}, "SiH3CH3": {"reaction": "11/4 Mo3Si(s) + SiH3CH3(g) → 5/4 Mo5Si3(s) + Mo2C(s) + 3 H2(g)", "electronic energy, and free energy at 200, 300 and 400 °C with each gas at 1 bar, in eV": {"rev-vdW-DF2": [-0.38, -1.69, -1.89, -2.1], "r²SCAN+rVV10": [-0.08, -1.39, -1.59, -1.8], "optB88-vdW": [-0.2, -1.51, -1.71, -1.92], "RPBE": [0.13, -1.18, -1.38, -1.59]}, "agreement": "The functionals agree on the sign at 300 °C, where they differ by up to 0.51 eV, or 31% of its mean size."}}, "decomposition_in_the_gas": {"method": "Single points in Gaussian bases in our DFT code, on PBE0-D3(BJ) structures, for the single steps that a search with the learned potential OrbMol-v2 found likeliest. Saddles have transition-state theory's rates, and bonds that break without one a ceiling, from rejoining at every collision. The rates are for 10 Pa of the vapour in 100 Pa of N2, and are forward ones alone, so less is lost where the products rejoin. Surfaces, chains and routes of several steps aren't counted, and can be far faster. Against 5 measured rates of silanes' and aluminium alkyls' eliminations at high pressure, the rates were off by a mean factor of 18.1 in ωB97M-V, 19.8 in PBE0-D3(BJ) and 86.0 in r²SCAN-D4. As free-energy barriers, in ωB97M-V, 8 differences between them of over 0.2 eV (0.68 on average) were 29% off, and 100% had the right sign. So ωB97M-V missed our pass mark (tenfold, with differences under 50% off and 85% right in sign). No transition metal's rate was checked, nor the slowing at low pressure. These rates aren't in the simulation.", "MoI4": {"fastest_at_400_°C": "MoI4 → MoI3 + I", "doubts": ["Some of these results are doubtful; see the notes after them."], "log10 of a ceiling on the calculated channels' forward rate per second at 200, 300 and 400 °C": {"ωB97M-V": [-5.8, -2.7, -0.6], "PBE0-D3(BJ)": [-8.7, -5.0, -2.5], "r²SCAN-D4": [-10.2, -6.2, -3.5], "ωB97M(2)": [-9.8, -5.8, -3.2], "CCSD(T)": [-8.4, -4.8, -2.3]}, "notes_on_the_results": {"doubts": ["ωB97M-V's energy of MoI4 → MoI3 + I is 27 kJ/mol below CCSD(T)'s 251 (both electronic), so the main value is unsure."]}}, "SiH3CH3": {"fastest_at_400_°C": "SiH3CH3 → SiHCH3 + H2", "doubts": ["This molecule is one of the check's. At 915 °C and high pressure, ωB97M-V's rate for single molecules is 1.8 times too slow."], "log10 of the calculated channels' forward rate per second at 200, 300 and 400 °C": {"ωB97M-V": [-14.1, -9.2, -5.7], "PBE0-D3(BJ)": [-12.9, -8.2, -4.9], "r²SCAN-D4": [-12.6, -7.9, -4.7], "ωB97M(2)": [-15.1, -10.0, -6.4], "CCSD(T)": [-14.6, -9.5, -6.0]}}}}, "simulated_growth": {"about": "Simulated every 25 °C. Growth is the metal's atoms a nm² in the last cycle, and counts from 0.15. It's unlimited, as in chemical vapour deposition, if it's over 30 or if a dose of the precursor by itself still deposits over a quarter as much after 200 to 1,900 s of it, on the shared steps, which lack any traps or routes that this cycle's add. That deposit may then still be changing, by tenfold or more. What one reactant deposits otherwise is named at about that share, and etching is a net loss of the metal. Such rates assume an endless supply of gas. Self-limited growth needn't be saturated, since the cycle may clear the residues that stop a reactant by itself. A window is where growth is self-limited, the metal's share of the deposit is within 9 at.% of the film's, the precursor doesn't go on depositing with its residues, and no foreign solid is named. One is named only if it's favoured at the end of every dose (in unlimited growth, of the precursor's), among the elements and the incomplete set of compounds, nearly all binary, that were calculated. The face also has to hold over one atom a nm² of each of its foreign elements, even if only in whole ligands, so a solid may be favoured within a window too. Of several, the one that gains most for each of its atoms is named, though another may be more stable. Where the cycles swing, and no solid passes that test in all of them, one that passes it in over half of them is named. All four functionals put every checked deposition from a halide, a carbonyl or RuO4 too far uphill, by about half of its enthalpy's mean size, so a lack of growth, or etching, may be false even where they agree.", "doubt": "Any metal from the precursor by itself grows at this compound face's rates, though it would soon cover the face, so such growth may be false. MoI3 leaves as fast as its vapour pressure in the model allows at 425 to 475 °C in r²SCAN+rVV10; 425 °C in optB88-vdW. That rate is an upper bound, and the pressure can be several powers of ten off, so any etching, onset or end of growth there is unsure. In rev-vdW-DF2 MoI4's dose is over 10,000 times its vapour pressure at 50 to 75 °C, so it would probably just condense there. The model doesn't let it, so any growth there may be false. At 75 °C in RPBE the cycles don't settle, but swing, and their mean is given. Such swings need the model's uniform layer, and may not be real.", "rev-vdW-DF2": {"outcomes": {"50 to 100 °C": "no growth of Mo3Si, with solid C favoured", "125 to 150 °C": "self-limited growth, off the film's composition, with solid C favoured", "175 °C": "unlimited growth, off the film's composition, with solid C favoured", "200 °C": "unlimited growth, with solid C favoured", "225 to 650 °C": "unlimited growth, off the film's composition, with solid C favoured"}, "°C": [100, 150, 200, 250, 300, 350, 400], "Mo in a cycle": [0.0063, 0.74, 4.9, 16, 76, 360, 1400], "Si in a cycle": [0.011, 0.11, 2.1, 26, 150, 730, 2800], "Mo from the precursor alone": [0, 0.18, 3.6, 41, 300, 1600, 6600], "at_100_°C_where_the_cycles_give_no_growth": {"left_on_each_nm2": {"SiCH3*": 6.7, "MoI3*": 2.1, "C2*": 0.56, "MoI2*": 0.066}, "most_limiting_step": "MoI* → Mo* + I*, in the dose and purge of MoI4. Its barrier on the bare face is 0.90 eV. Made ten times faster both ways, it raises the growth a few cycles later from 0.0063 to 4.6, the most of 18 tried that pile up no residue. Over the last 20 of 200 more cycles the mean growth is 4.3 with that haste, and 0.0061 without. It makes a bare adatom, which real growth may not need."}}, "r²SCAN+rVV10": {"outcomes": {"50 to 125 °C": "no growth of Mo3Si, with solid C favoured", "150 °C": "self-limited growth, off the film's composition, with solid C favoured", "175 °C": "no growth of Mo3Si, with solid C favoured", "200 to 225 °C": "self-limited growth, off the film's composition, with solid C favoured", "250 °C": "self-limited growth, off the film's composition, with solid C favoured; a dose converts or removes nearly all of the main solid within reach, so the amounts may depend on that assumed depth", "275 °C": "unlimited growth, off the film's composition, with solid C favoured; a dose converts or removes nearly all of the main solid within reach, so the amounts may depend on that assumed depth", "300 to 650 °C": "unlimited growth, off the film's composition, with solid C favoured"}, "°C": [100, 150, 200, 250, 300, 350, 400], "Mo in a cycle": [0, 4.4, 0.56, 5.5, 11, 24, 54], "Si in a cycle": [0, 0.12, 0.32, 3.7, 22, 48, 110], "Mo from the precursor alone": [0, 0.006, 0.054, 1.2, 10, 64, 330], "earlier_cycles_that_did_grow_where_the_last_doesn't,_if_ten_or_more": {"175 °C": 25}, "at_125_°C_where_the_cycles_give_no_growth": {"left_on_each_nm2": {"SiCH3*": 6.7, "MoI3*": 1.9, "C2*": 1.4}, "most_limiting_step": "None was confirmed. Making SiCH3* → CH3* + Si* ten times faster both ways raises the growth a few cycles later from 0.0013 to 4.1, the most of 16 tried that pile up no residue, but that gain fades. Over the last 20 of 200 more cycles the mean growth is 2.3e-05 with that haste, and 0.0012 without. No other step was followed so long."}}, "optB88-vdW": {"outcomes": {"50 °C": "self-limited growth, off the film's composition, with solid C favoured", "75 °C": "no growth of Mo3Si, with solid C favoured", "100 to 175 °C": "self-limited growth, off the film's composition, with solid C favoured", "200 °C": "unlimited growth, with solid C favoured", "225 °C": "unlimited growth, off the film's composition, with solid C favoured; a dose converts or removes nearly all of the main solid within reach, so the amounts may depend on that assumed depth", "250 to 650 °C": "unlimited growth, off the film's composition, with solid C favoured"}, "°C": [100, 150, 200, 250, 300, 350, 400], "Mo in a cycle": [4.3, 1.3, 4.8, 12, 50, 220, 860], "Si in a cycle": [0.0096, 0.075, 1.3, 18, 100, 440, 1700], "Mo from the precursor alone": [0, 0.056, 1.3, 17, 130, 740, 3200], "still_changing_in_the_last_cycle": "150 °C"}, "RPBE": {"outcomes": {"50 °C": "no growth of Mo3Si, with solid C favoured", "75 to 100 °C": "self-limited growth, off the film's composition, with solid C favoured", "125 °C": "self-limited growth, off the film's composition", "150 °C": "unlimited growth, off the film's composition", "175 °C": "unlimited growth, with solid C favoured", "200 to 400 °C": "unlimited growth, off the film's composition, with solid C favoured", "425 to 650 °C": "unlimited growth, off the film's composition"}, "°C": [100, 150, 200, 250, 300, 350, 400], "Mo in a cycle": [3.8, 6.1, 28, 230, 1400, 5800, 18000], "Si in a cycle": [0.049, 0.69, 20, 270, 2700, 12000, 36000], "Mo from the precursor alone": [0.064, 2.2, 27, 240, 1500, 6100, 18000], "where_the_layer_swings_from_cycle_to_cycle_so_that_the_last_ones'_mean_is_given": "75 °C", "at_50_°C_where_the_cycles_give_no_growth": {"left_on_each_nm2": {"SiCH3*": 6.7, "MoI2*": 2.0, "MoI3*": 0.78, "MoI*": 0.13}, "most_limiting_step": "None was found within a few cycles, but making 2 I* → I2(g) ten times faster both ways helps later. Over the last 20 of 200 more cycles the mean growth is 0.0029 with that haste, and 0.0011 without. No other step was followed so long."}}, "rev-vdW-DF2, if every adsorbate crowds every other": {"50 °C": "no growth of Mo3Si", "75 to 125 °C": "no growth of Mo3Si, with solid C favoured", "150 to 225 °C": "unlimited growth, off the film's composition, with solid C favoured", "250 to 275 °C": "unlimited growth, with solid C favoured", "300 to 350 °C": "unlimited growth, off the film's composition, with solid C favoured", "375 to 450 °C": "unlimited growth, off the film's composition", "475 to 650 °C": "no growth of Mo3Si"}, "rev-vdW-DF2, if a metal atom can join or leave the film with one halogen, as at a kink": {"50 °C": "self-limited growth, off the film's composition, with solid C favoured", "75 to 325 °C": "unlimited growth, off the film's composition, with solid C favoured", "350 to 375 °C": "unlimited growth, with solid C favoured", "400 to 650 °C": "unlimited growth, off the film's composition, with solid C favoured"}}, "one_simulated_cycle": {"about": "Cycle 100 of rev-vdW-DF2's simulation at 150 °C, on each nm². Only the largest amounts are given.", "doses": [{"dose": "MoI4", "gases_given_off_less_taken_up": {"MoI4(g)": -0.74, "SiI3CH3(g)": 0.7}, "left_after_its_purge": {"C2*": 7.4, "SiCH3*": 5.5, "SiI2CH3*": 0.4, "SiICH3*": 0.073}, "change_in_solids": {"Mo(s)": 0.69, "Mo3Si(s)": 0.034}}, {"dose": "SiH3CH3", "gases_given_off_less_taken_up": {"H2(g)": 1.7, "SiH3CH3(g)": -1.1, "SiI3CH3(g)": 0.29, "C2H2(g)": 0.052}, "left_after_its_purge": {"C2*": 7.4, "SiCH3*": 6.7}, "change_in_solids": {"Mo(s)": -0.27, "Mo3Si(s)": 0.071}}]}, "simulated_window_up_to_400_°C": {"rev-vdW-DF2": "none", "r²SCAN+rVV10": "none", "optB88-vdW": "none", "RPBE": "none", "agreement": "No functional has one.", "rev-vdW-DF2, if every adsorbate crowds every other": "none", "rev-vdW-DF2, if a metal atom can join or leave the film with one halogen, as at a kink": "none", "self-limited growth, without the window's other conditions": {"rev-vdW-DF2": "125 to 150 °C", "r²SCAN+rVV10": "150 and 200 to 250 °C", "optB88-vdW": "50 and 100 to 175 °C", "RPBE": "75 to 125 °C"}}}